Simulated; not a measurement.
{"formula": "Ca3Cu2Ge4", "space_group": "C2/m", "property": "plasma frequency and Fermi velocity", "method": {"name": "r²SCAN", "program": "The DFT code and BoltzTraP2 26.3.1", "known_error": "In our tests on 28 metals, its plasma frequencies missed the measured ones by 13% in the median and were mostly too high, most of all in the magnets Fe and FeSn, at 1.7 and 2.6 times the measured."}, "notes": ["BoltzTraP2 interpolated the bands from 845 irreducible k-points. The sums over the Fermi surface are at 300 K, without spin–orbit coupling. The plasma frequency is Drude's, unscreened. All electrons are taken to have one mean free path λ, which isn't calculated. Correlations that make electrons heavier are left out."], "structure": {"cell": {"a": 11.271, "b": 4.088, "c": 8.405, "beta": 98.8}, "sites": [["Ca", "2a", 0, 0, 0], ["Ca", "4i", 0.3364, 0, 0.3373], ["Cu", "4i", 0.3915, 0, 0.7187], ["Ge", "4i", 0.0566, 0, 0.3861], ["Ge", "4i", 0.2822, 0, 0.933]], "relaxed_in": "r²SCAN", "starting_structure": "a calculated one from the Alexandria database"}, "values": {"plasma_frequency_eV": 3.62, "rms_fermi_velocity_1e5_m_per_s": 5.28, "resistivity_times_mean_free_path_1e-16_ohm_m2": 22.1, "lowest_plasma_frequency_eV": 2.26, "highest_plasma_frequency_eV": 4.22, "resistivity_times_mean_free_path_along_best_axis_1e-16_ohm_m2": 15.8, "resistivity_times_mean_free_path_along_worst_axis_1e-16_ohm_m2": 47.2}, "ground_state": {"method": "r²SCAN", "program": "dft", "energy_above_hull_meV_per_atom": 3, "magnetic_order": "none"}, "notes_on_the_results": {"notes": ["The plasma frequency is 4.22 eV along b, 4.05 at 7° from [10−1] and 2.26 at 9° from [101], with a root mean square of 3.62. On their own k-mesh, these sums have 0.38 states per eV and atom at the Fermi level.", "The resistivity times λ is 15.8 × 10⁻¹⁶ Ω m² along b, 19.4 along [10−1] and 47.2 at 16° from [101], with a harmonic mean of 22.1."]}, "run_times": {"this_property": ["r²SCAN single point with band energies, 5 runs (9 atoms, 240 k-points): from 11 s (bands at 111 k-points) to 24 s (bands at 320 k-points) on 16 vCPUs (AMD EPYC), summing to 94 s.", "BoltzTraP2, band interpolation and Boltzmann transport, 3 runs (9 atoms): from 3 s (4 bands, 111 irreducible k-points) to 7 s (5 bands, 845 irreducible k-points) on 4 vCPUs (AMD EPYC), summing to 14 s.", "Together these used 26 vCPU-minutes."]}}